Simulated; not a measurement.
{"material": "ZnS₀.₀₆₂₅Te₀.₉₃₇₅/InP₀.₆₈₇₅Sb₀.₃₁₂₅ on InAs(110)", "family": "junctions between semiconductors of different families", "design": {"substrate": "InAs", "face": "110", "first": "ZnS0.0625Te0.9375", "second": "InP0.6875Sb0.3125"}, "junction": "ZnS₀.₀₆₂₅Te₀.₉₃₇₅/InP₀.₆₈₇₅Sb₀.₃₁₂₅ on InAs(110)", "substrate": "InAs", "face": "110", "method": "VASP 6.6.1. Each layer is strained to the substrate's lattice and relaxed in r²SCAN+rVV10. Its band edges are HSE06's, plus the shift that spin–orbit coupling gives the valence edge in r²SCAN. A superlattice of the two, relaxed in r²SCAN, lines them up. An alloy's conduction edge is the centre of its lowest unfolded valley. In the second layer, high levels have a lower weight in that centre, which falls to nothing between 1.2 and 1.6 eV above the mean energy of the lower half of the valley's weight. In both layers, the small cell gives only each valley's mean over its equivalent points, which is split as the same strain splits it in the parent crystals, by their HSE06 runs. A parent with no gap, or with no run under this sign of strain, takes a similar crystal's splitting. An alloy's valence edge comes from the centre of its cell's three top levels, split again by the standard three-band formula, with its parents' calculated splitting under this strain and the cell's own strength of spin–orbit coupling.", "check_against_measurements": {"summary": "Against 14 measured junctions between families, the barrier for holes missed by 0.38 eV on average and by up to 0.75. Ten have germanium or its tin alloy as one side, six of them from one laboratory, and all ten steps came out too large in size. Only two join a III–V to a II–VI, and both came out about 0.2 eV too small. The other two, with silicon and copper chloride, came out 0.6 eV too small, and silicon-rich layers were left out of these rules after that was seen. Ten were measured on (001), where the offset depends on the interface's make-up, and all were calculated on (110). Barriers for electrons missed by 0.34 on average, their changes were no better than predicting none, and the gaps weren't scored.", "properties": {"barrier for holes": {"bar": "missed, with values 0.38 eV off on average against a bar of 0.34, though its error in a change is 0.17 where predicting no change has 0.49", "least_change_taken_as_resolved": "0.65 eV"}}, "failed": {"barrier for electrons": "an error in a change of 0.34 eV, against a bar of 0.17 and 0.33 for predicting no change"}}, "limits": "The atoms are at rest and the interfaces abrupt. Each layer is taken as coherent and uniform, whether or not it could be grown so. This method's gaps are mostly too small, by up to about 0.3 eV in cubic III–V compounds, 0.5 in cubic II–VI ones and 0.9 in ZnO, so it can close a narrow gap that is really open. Real interfaces between families mix and dope each other, which is left out. Against the centre of the top levels in cells of 256 atoms, in r²SCAN without spin–orbit coupling, an alloy's valence edge was mostly within 0.04 eV, but up to 0.12 too low in alloys of very unlike anions, whose highest, partly localised level lay up to 0.18 above it. The small cell also mixes the valleys, so the conduction edge can lie 0.3 eV or more above the cell's lowest level, and is then uncertain by about 0.1. The check against measurements was made without the lower weight of high levels or the parents' splitting of the valleys, so it doesn't test those steps.", "definition": "A barrier is the step in energy that a carrier meets in passing from the first layer into the second, as the mean of the superlattice's two interfaces. For electrons it is the second layer's conduction edge less the first's, and for holes the first layer's valence edge less the second's.", "barriers_eV": {"HSE06": {"electrons": -0.993, "holes": -0.382}, "HSE06 with spin–orbit coupling": {"electrons": -0.993, "holes": -0.27}}, "alignment_as_calculated": "of type I, with both carriers in the second layer, though its smaller barrier is near enough to zero for the method's error to change the type", "first_layer": {"material": "ZnS0.0625Te0.9375", "cell": "one special quasirandom structure of 32 atoms", "unstrained_a_by_Vegards_law_A": 6.042, "mean_strain_in_plane_percent": 0.73, "strain_along_growth_axis_percent": -0.47, "mean_tensile_stress_in_plane_GPa": 0.8, "mean_bond_lengths_A": {"Zn–S": 2.408, "Zn–Te": 2.641}, "band_gap_eV": {"HSE06": 2.094, "HSE06 with spin–orbit coupling": 1.855}, "HSE06_valleys_above_conduction_edge_eV": {"Γ": [0.0], "L": [0.5, 0.5, 0.6, 0.6], "Δ": [0.85, 0.85, 0.88], "X": [0.9, 0.9, 0.87]}, "splitting_of_top_two_valence_bands_from_its_parents_under_this_strain_eV": 0.054, "small_cells_own_highest_level_above_the_valence_edge_eV": 0.003, "structure_before_relaxing": {"cell_A": [[8.607, 0.0, 0.0], [0.0, 12.172, 0.0], [0.0, 0.0, 8.508]], "symbols": ["Zn", "S", "Zn", "Te", "Zn", "Te", "Zn", "Te", "Zn", "Te", "Zn", "Te", "Zn", "Te", "Zn", "Te", "Zn", "Te", "Zn", "Te", "Zn", "Te", "Zn", "Te", "Zn", "Te", "Zn", "Te", "Zn", "Te", "Zn", "Te"], "positions_A": [[0.0, 0.0, 1.063], [0.0, 1.522, 3.19], [2.152, 3.043, 3.19], [2.152, 4.564, 1.063], [0.0, 0.0, 5.317], [0.0, 1.522, 7.444], [2.152, 3.043, 7.444], [2.152, 4.564, 5.317], [0.0, 6.086, 1.063], [0.0, 7.608, 3.19], [2.152, 9.129, 3.19], [2.152, 10.65, 1.063], [0.0, 6.086, 5.317], [0.0, 7.608, 7.444], [2.152, 9.129, 7.444], [2.152, 10.65, 5.317], [4.303, 0.0, 1.063], [4.303, 1.522, 3.19], [6.455, 3.043, 3.19], [6.455, 4.564, 1.063], [4.303, 0.0, 5.317], [4.303, 1.522, 7.444], [6.455, 3.043, 7.444], [6.455, 4.564, 5.317], [4.303, 6.086, 1.063], [4.303, 7.608, 3.19], [6.455, 9.129, 3.19], [6.455, 10.65, 1.063], [4.303, 6.086, 5.317], [4.303, 7.608, 7.444], [6.455, 9.129, 7.444], [6.455, 10.65, 5.317]]}, "structure_after_relaxing": {"cell_A": [[8.607, 0.0, 0.0], [0.0, 12.172, 0.0], [0.0, 0.0, 8.505]], "symbols": ["Zn", "S", "Zn", "Te", "Zn", "Te", "Zn", "Te", "Zn", "Te", "Zn", "Te", "Zn", "Te", "Zn", "Te", "Zn", "Te", "Zn", "Te", "Zn", "Te", "Zn", "Te", "Zn", "Te", "Zn", "Te", "Zn", "Te", "Zn", "Te"], "positions_A": [[0.0, 0.135, 1.224], [-0.0, 1.524, 3.187], [1.984, 2.897, 3.189], [2.13, 4.525, 1.097], [-0.0, 0.138, 5.151], [-0.0, 1.52, 7.441], [2.147, 3.037, 7.447], [2.13, 4.52, 5.284], [0.0, 6.07, 1.059], [0.0, 7.609, 3.19], [2.15, 9.13, 3.195], [2.118, 10.701, 1.089], [-0.0, 6.065, 5.317], [0.0, 7.615, 7.439], [2.133, 9.167, 7.442], [2.119, 10.706, 5.292], [4.303, -0.013, 1.073], [4.303, 1.541, 3.185], [6.623, 2.897, 3.189], [6.477, 4.525, 1.097], [4.303, -0.005, 5.3], [4.303, 1.522, 7.442], [6.46, 3.037, 7.447], [6.477, 4.52, 5.284], [4.303, 6.047, 1.081], [4.303, 7.616, 3.188], [6.457, 9.13, 3.195], [6.489, 10.701, 1.089], [4.303, 6.041, 5.291], [4.303, 7.615, 7.438], [6.474, 9.167, 7.442], [6.488, 10.706, 5.292]]}}, "second_layer": {"material": "InP0.6875Sb0.3125", "cell": "one special quasirandom structure of 32 atoms", "unstrained_a_by_Vegards_law_A": 6.086, "mean_strain_in_plane_percent": 0.0, "strain_along_growth_axis_percent": -0.04, "mean_tensile_stress_in_plane_GPa": 0.1, "mean_bond_lengths_A": {"In–P": 2.578, "In–Sb": 2.773}, "band_gap_eV": {"HSE06": 0.719, "HSE06 with spin–orbit coupling": 0.592}, "HSE06_valleys_above_conduction_edge_eV": {"Γ": [0.0], "L": [0.83, 0.83, 0.83, 0.83], "X": [1.23, 1.23, 1.23], "Δ": [1.26, 1.26, 1.26]}, "splitting_of_top_two_valence_bands_from_its_parents_under_this_strain_eV": 0.0, "small_cells_own_highest_level_above_the_valence_edge_eV": 0.073, "structure_before_relaxing": {"cell_A": [[8.607, 0.0, 0.0], [0.0, 12.172, 0.0], [0.0, 0.0, 8.607]], "symbols": ["In", "P", "In", "P", "In", "Sb", "In", "P", "In", "P", "In", "P", "In", "P", "In", "Sb", "In", "P", "In", "P", "In", "P", "In", "P", "In", "P", "In", "Sb", "In", "Sb", "In", "Sb"], "positions_A": [[0.0, 0.0, 1.076], [0.0, 1.522, 3.228], [2.152, 3.043, 3.228], [2.152, 4.564, 1.076], [0.0, 0.0, 5.379], [0.0, 1.522, 7.531], [2.152, 3.043, 7.531], [2.152, 4.564, 5.379], [0.0, 6.086, 1.076], [0.0, 7.608, 3.228], [2.152, 9.129, 3.228], [2.152, 10.65, 1.076], [0.0, 6.086, 5.379], [0.0, 7.608, 7.531], [2.152, 9.129, 7.531], [2.152, 10.65, 5.379], [4.303, 0.0, 1.076], [4.303, 1.522, 3.228], [6.455, 3.043, 3.228], [6.455, 4.564, 1.076], [4.303, 0.0, 5.379], [4.303, 1.522, 7.531], [6.455, 3.043, 7.531], [6.455, 4.564, 5.379], [4.303, 6.086, 1.076], [4.303, 7.608, 3.228], [6.455, 9.129, 3.228], [6.455, 10.65, 1.076], [4.303, 6.086, 5.379], [4.303, 7.608, 7.531], [6.455, 9.129, 7.531], [6.455, 10.65, 5.379]]}, "structure_after_relaxing": {"cell_A": [[8.607, 0.0, 0.0], [0.0, 12.172, 0.0], [0.0, 0.0, 8.604]], "symbols": ["In", "P", "In", "P", "In", "Sb", "In", "P", "In", "P", "In", "P", "In", "P", "In", "Sb", "In", "P", "In", "P", "In", "P", "In", "P", "In", "P", "In", "Sb", "In", "Sb", "In", "Sb"], "positions_A": [[0.131, 0.017, 1.238], [0.019, 1.667, 3.174], [2.145, 3.092, 3.22], [2.149, 4.564, 1.113], [-0.006, 0.161, 5.19], [0.008, 1.606, 7.552], [2.254, 3.22, 7.527], [2.15, 4.559, 5.333], [0.004, 6.009, 1.086], [0.026, 7.483, 3.208], [2.165, 8.976, 3.123], [2.165, 10.648, 1.15], [0.024, 6.036, 5.369], [0.053, 7.473, 7.552], [2.017, 9.142, 7.677], [2.157, 10.652, 5.346], [4.181, 0.123, 1.084], [4.283, 1.64, 3.204], [6.46, 3.066, 3.202], [6.458, 4.567, 1.115], [4.291, 0.258, 5.389], [4.273, 1.651, 7.565], [6.333, 3.192, 7.546], [6.457, 4.563, 5.335], [4.302, 5.937, 1.199], [4.268, 7.481, 3.2], [6.435, 8.837, 3.218], [6.446, 10.647, 1.127], [4.285, 5.965, 5.237], [4.286, 7.523, 7.538], [6.629, 9.004, 7.525], [6.434, 10.649, 5.317]]}}, "superlattice_before_relaxing": {"cell_A": [[8.607, 0.0, 0.0], [0.0, 12.172, 0.0], [0.0, 0.0, 34.217]], "symbols": ["Zn", "S", "Zn", "Te", "Zn", "Te", "Zn", "Te", "Zn", "Te", "Zn", "Te", "Zn", "Te", "Zn", "Te", "Zn", "Te", "Zn", "Te", "Zn", "Te", "Zn", "Te", "Zn", "Te", "Zn", "Te", "Zn", "Te", "Zn", "Te", "Zn", "S", "Zn", "Te", "Zn", "Te", "Zn", "Te", "Zn", "Te", "Zn", "Te", "Zn", "Te", "Zn", "Te", "Zn", "Te", "Zn", "Te", "Zn", "Te", "Zn", "Te", "Zn", "Te", "Zn", "Te", "Zn", "Te", "Zn", "Te", "In", "P", "In", "P", "In", "Sb", "In", "P", "In", "P", "In", "P", "In", "P", "In", "Sb", "In", "P", "In", "P", "In", "P", "In", "P", "In", "P", "In", "Sb", "In", "Sb", "In", "Sb", "In", "P", "In", "P", "In", "Sb", "In", "P", "In", "P", "In", "P", "In", "P", "In", "Sb", "In", "P", "In", "P", "In", "P", "In", "P", "In", "P", "In", "Sb", "In", "Sb", "In", "Sb"], "positions_A": [[0.0, 0.135, 1.224], [8.607, 1.524, 3.187], [1.984, 2.897, 3.189], [2.13, 4.525, 1.097], [8.607, 0.138, 5.151], [8.607, 1.52, 7.441], [2.147, 3.037, 7.447], [2.13, 4.52, 5.284], [0.0, 6.07, 1.059], [8.607, 7.609, 3.19], [2.15, 9.13, 3.195], [2.118, 10.701, 1.089], [8.607, 6.065, 5.317], [8.607, 7.615, 7.439], [2.133, 9.167, 7.442], [2.119, 10.706, 5.292], [4.303, 12.159, 1.073], [4.303, 1.541, 3.185], [6.623, 2.897, 3.189], [6.477, 4.525, 1.097], [4.303, 12.167, 5.3], [4.303, 1.522, 7.442], [6.46, 3.037, 7.447], [6.477, 4.52, 5.284], [4.303, 6.047, 1.081], [4.303, 7.616, 3.188], [6.457, 9.13, 3.195], [6.489, 10.701, 1.089], [4.303, 6.041, 5.291], [4.303, 7.615, 7.438], [6.474, 9.167, 7.442], [6.488, 10.706, 5.292], [0.0, 0.135, 9.729], [8.607, 1.524, 11.692], [1.984, 2.897, 11.694], [2.13, 4.525, 9.602], [8.607, 0.138, 13.656], [8.607, 1.52, 15.946], [2.147, 3.037, 15.951], [2.13, 4.52, 13.789], [0.0, 6.07, 9.563], [8.607, 7.609, 11.694], [2.15, 9.13, 11.699], [2.118, 10.701, 9.594], [8.607, 6.065, 13.821], [8.607, 7.615, 15.944], [2.133, 9.167, 15.947], [2.119, 10.706, 13.797], [4.303, 12.159, 9.578], [4.303, 1.541, 11.69], [6.623, 2.897, 11.694], [6.477, 4.525, 9.602], [4.303, 12.167, 13.805], [4.303, 1.522, 15.947], [6.46, 3.037, 15.951], [6.477, 4.52, 13.789], [4.303, 6.047, 9.585], [4.303, 7.616, 11.693], [6.457, 9.13, 11.699], [6.489, 10.701, 9.594], [4.303, 6.041, 13.796], [4.303, 7.615, 15.942], [6.474, 9.167, 15.947], [6.488, 10.706, 13.797], [0.131, 0.017, 18.248], [0.019, 1.667, 20.183], [2.145, 3.092, 20.23], [2.149, 4.564, 18.123], [8.601, 0.161, 22.2], [0.008, 1.606, 24.561], [2.254, 3.22, 24.536], [2.15, 4.559, 22.342], [0.004, 6.009, 18.095], [0.026, 7.483, 20.218], [2.165, 8.976, 20.132], [2.165, 10.648, 18.159], [0.024, 6.036, 22.378], [0.053, 7.473, 24.561], [2.017, 9.142, 24.687], [2.157, 10.652, 22.356], [4.181, 0.123, 18.094], [4.283, 1.64, 20.213], [6.46, 3.066, 20.211], [6.458, 4.567, 18.124], [4.291, 0.258, 22.398], [4.273, 1.651, 24.574], [6.333, 3.192, 24.555], [6.457, 4.563, 22.345], [4.302, 5.937, 18.209], [4.268, 7.481, 20.209], [6.435, 8.837, 20.227], [6.446, 10.647, 18.137], [4.285, 5.965, 22.247], [4.286, 7.523, 24.547], [6.629, 9.004, 24.534], [6.434, 10.649, 22.326], [0.131, 0.017, 26.851], [0.019, 1.667, 28.787], [2.145, 3.092, 28.834], [2.149, 4.564, 26.727], [8.601, 0.161, 30.804], [0.008, 1.606, 33.165], [2.254, 3.22, 33.14], [2.15, 4.559, 30.946], [0.004, 6.009, 26.699], [0.026, 7.483, 28.821], [2.165, 8.976, 28.736], [2.165, 10.648, 26.763], [0.024, 6.036, 30.982], [0.053, 7.473, 33.165], [2.017, 9.142, 33.29], [2.157, 10.652, 30.96], [4.181, 0.123, 26.697], [4.283, 1.64, 28.817], [6.46, 3.066, 28.815], [6.458, 4.567, 26.728], [4.291, 0.258, 31.002], [4.273, 1.651, 33.178], [6.333, 3.192, 33.159], [6.457, 4.563, 30.948], [4.302, 5.937, 26.813], [4.268, 7.481, 28.813], [6.435, 8.837, 28.831], [6.446, 10.647, 26.74], [4.285, 5.965, 30.85], [4.286, 7.523, 33.151], [6.629, 9.004, 33.138], [6.434, 10.649, 30.93]]}, "superlattice_after_relaxing": {"cell_A": [[8.607, 0.0, 0.0], [0.0, 12.172, 0.0], [0.0, 0.0, 34.217]], "symbols": ["Zn", "S", "Zn", "Te", "Zn", "Te", "Zn", "Te", "Zn", "Te", "Zn", "Te", "Zn", "Te", "Zn", "Te", "Zn", "Te", "Zn", "Te", "Zn", "Te", "Zn", "Te", "Zn", "Te", "Zn", "Te", "Zn", "Te", "Zn", "Te", "Zn", "S", "Zn", "Te", "Zn", "Te", "Zn", "Te", "Zn", "Te", "Zn", "Te", "Zn", "Te", "Zn", "Te", "Zn", "Te", "Zn", "Te", "Zn", "Te", "Zn", "Te", "Zn", "Te", "Zn", "Te", "Zn", "Te", "Zn", "Te", "In", "P", "In", "P", "In", "Sb", "In", "P", "In", "P", "In", "P", "In", "P", "In", "Sb", "In", "P", "In", "P", "In", "P", "In", "P", "In", "P", "In", "Sb", "In", "Sb", "In", "Sb", "In", "P", "In", "P", "In", "Sb", "In", "P", "In", "P", "In", "P", "In", "P", "In", "Sb", "In", "P", "In", "P", "In", "P", "In", "P", "In", "P", "In", "Sb", "In", "Sb", "In", "Sb"], "positions_A": [[-0.004, 0.195, 1.309], [8.604, 1.541, 3.286], [1.977, 2.897, 3.229], [2.108, 4.558, 1.163], [8.598, 0.146, 5.225], [8.603, 1.554, 7.483], [2.143, 3.064, 7.462], [2.118, 4.552, 5.299], [0.012, 6.179, 0.885], [8.609, 7.653, 3.116], [2.155, 9.178, 3.226], [2.149, 10.796, 1.141], [8.602, 6.117, 5.272], [8.605, 7.641, 7.43], [2.137, 9.187, 7.49], [2.116, 10.731, 5.338], [4.308, 12.38, 0.812], [4.303, 1.555, 3.123], [6.627, 2.909, 3.228], [6.51, 4.566, 1.155], [4.292, 12.204, 5.271], [4.3, 1.554, 7.436], [6.458, 3.068, 7.477], [6.475, 4.556, 5.306], [4.306, 5.999, 1.225], [4.298, 7.65, 3.262], [6.448, 9.162, 3.234], [6.457, 10.798, 1.174], [4.292, 6.061, 5.344], [4.299, 7.633, 7.482], [6.464, 9.182, 7.453], [6.474, 10.734, 5.325], [-0.005, 0.152, 9.747], [8.605, 1.56, 11.693], [1.982, 2.926, 11.722], [2.12, 4.55, 9.625], [8.621, 0.185, 13.645], [8.622, 1.62, 15.887], [2.145, 3.185, 16.136], [2.125, 4.516, 13.836], [-0.004, 6.109, 9.571], [8.607, 7.641, 11.715], [2.151, 9.168, 11.757], [2.12, 10.73, 9.638], [8.625, 6.081, 13.835], [8.65, 7.647, 15.96], [2.15, 9.314, 16.114], [2.118, 10.743, 13.864], [4.299, 12.204, 9.597], [4.304, 1.574, 11.725], [6.623, 2.938, 11.754], [6.475, 4.554, 9.644], [4.3, 12.211, 13.858], [4.285, 1.607, 16.009], [6.459, 3.156, 16.169], [6.482, 4.534, 13.879], [4.293, 6.058, 9.616], [4.3, 7.642, 11.709], [6.453, 9.158, 11.677], [6.479, 10.733, 9.585], [4.286, 6.019, 13.768], [4.262, 7.642, 15.865], [6.459, 9.135, 15.833], [6.493, 10.752, 13.756], [0.114, -0.063, 18.201], [0.021, 1.641, 20.107], [2.153, 3.077, 20.208], [2.153, 4.5, 18.068], [8.604, 0.133, 22.139], [0.009, 1.559, 24.525], [2.251, 3.184, 24.512], [2.151, 4.536, 22.327], [0.001, 5.892, 18.236], [0.025, 7.453, 20.26], [2.157, 8.934, 20.066], [2.162, 10.585, 18.087], [0.024, 6.008, 22.403], [0.049, 7.46, 24.56], [2.016, 9.121, 24.641], [2.159, 10.615, 22.3], [4.193, -0.05, 18.347], [4.285, 1.622, 20.294], [6.454, 3.05, 20.198], [6.454, 4.502, 18.08], [4.293, 0.217, 22.447], [4.278, 1.628, 24.586], [6.342, 3.159, 24.524], [6.459, 4.54, 22.329], [4.303, 5.895, 18.135], [4.274, 7.446, 20.137], [6.445, 8.817, 20.135], [6.445, 10.547, 17.978], [4.288, 5.947, 22.206], [4.29, 7.505, 24.516], [6.631, 8.997, 24.501], [6.436, 10.613, 22.265], [0.13, 0.0, 26.852], [0.026, 1.626, 28.819], [2.146, 3.077, 28.796], [2.148, 4.542, 26.692], [8.604, 0.126, 30.868], [-0.006, 1.514, 33.274], [2.253, 3.064, 32.952], [2.155, 4.567, 30.896], [0.004, 5.988, 26.684], [0.034, 7.463, 28.794], [2.169, 8.955, 28.683], [2.161, 10.628, 26.717], [0.014, 6.032, 30.959], [0.004, 7.449, 33.142], [2.029, 8.986, 33.145], [2.169, 10.618, 30.906], [4.182, 0.092, 26.686], [4.283, 1.618, 28.784], [6.466, 3.032, 28.754], [6.463, 4.543, 26.684], [4.305, 0.214, 30.943], [4.314, 1.584, 33.103], [6.36, 3.091, 32.926], [6.456, 4.572, 30.844], [4.306, 5.916, 26.791], [4.269, 7.457, 28.803], [6.441, 8.808, 28.828], [6.449, 10.62, 26.732], [4.294, 5.992, 30.888], [4.315, 7.42, 33.291], [6.597, 9.0, 33.188], [6.438, 10.606, 30.947]]}, "run_times": ["r²SCAN+rVV10 relaxation of a strained layer in VASP, 2 runs (32 atoms): 1,469 to 2,803 s each on 16 vCPUs (AMD EPYC).", "r²SCAN and HSE06 levels of a strained layer in VASP, 2 runs (32 atoms): 1,594 to 2,407 s each on 16 vCPUs (AMD EPYC, Intel Xeon).", "r²SCAN levels of a strained layer, without and with spin–orbit coupling, in VASP, 2 runs (32 atoms): 813 to 846 s each on 16 vCPUs (AMD EPYC).", "r²SCAN relaxation of the superlattice in VASP (128 atoms): 4,310 s on 60 vCPUs (AMD EPYC)."]}